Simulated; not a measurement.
{"formula": "CeMg2P2", "space_group": "P-3m1", "property": "relaxed structure and formation energy", "method": {"name": "r²SCAN", "program": "dft", "known_error": "On compounds other than oxides and halides in our tests, it missed measured formation enthalpies by 0.06 eV per atom and volumes by 1.6% on average. Its competing phases and elements may have used any of our builds. Put on one zero, their energies agreed within 0.13 meV per atom in nine of ten, but about one magnetic run in fifty ended in another state."}, "notes": ["A learned potential took the relaxation's first steps, and DFT finished it. No distortion of lower symmetry was looked for, except any that an order of spins or orbitals brings, so the crystal may be unstable against one.", "The hull is built from a list of measured and predicted phases of these elements, in the same method. Most of those were relaxed by a learned potential and then loosely by DFT, which in a few left the potential's cell as it was.", "The states at the Fermi level are averaged over about 0.1 eV.", "The formation energy is relative to fcc Ce, hcp Mg and black P (measured enthalpies usually start from red P or else from white P, which lies higher).", "Our list of phases has no other structure of this formula, so none was compared.", "r²SCAN leaves the 4f electron of trivalent Ce at the Fermi level, which can make an insulator a metal. A partly filled 4f shell has several states in r²SCAN, and a calculation can end in one that is up to 0.1 eV per atom above the lowest.", "r²SCAN can give a metal moments that are too large, or that the real one lacks, and can choose the wrong order.", "The moment on Ce is the spin alone, without the orbital moment, which opposes the spin and is usually larger."], "caution": "Some of these results are doubtful; see the notes after them.", "structure": {"cell": {"a": 4.239, "c": 7.03}, "sites": [["Ce", "1a", 0, 0, 0], ["Mg", "2d", "1/3", "2/3", 0.3651], ["P", "2d", "1/3", "2/3", 0.7412]], "relaxed_in": "r²SCAN", "before_relaxation": {"source": "a calculated one from the Alexandria database", "space_group": "P-3m1", "cell": {"a": 4.225, "c": 6.966}, "sites": [["Ce", "1a", 0, 0, 0], ["Mg", "2d", "1/3", "2/3", 0.3638], ["P", "2d", "1/3", "2/3", 0.7466]]}}, "values": {"formation_energy_eV_per_atom": -1.115, "energy_above_hull_meV_per_atom": 4, "cohesive_energy_eV_per_atom": 3.95, "band_gap_eV": 0.0, "states_at_fermi_level_per_eV_per_atom": 0.4, "unenhanced_sommerfeld_coefficient_mJ_per_K2_per_mol_of_atoms": 0.95, "density_g_per_cm3": 3.8, "volume_Å3_per_atom": 21.89, "magnetic_order": "antiferromagnetic", "kind_of_order_is_decided_in_this_method": false, "net_moment_μB_per_formula_unit": 0.0, "dimensions_of_bonding": 3, "is_polar": false, "nearest_neighbours_Å": {"Mg–P": 2.56, "Ce–P": 3.05}, "neighbours": {"Ce": "6 P at 3.05 Å and 6 Mg at 3.55 Å [CeP₆ octahedron]", "Mg": "4 P (3 at 2.56 and 1 at 2.64 Å), 3 Mg at 3.10 Å and 3 Ce at 3.55 Å [MgP₄ tetrahedron]", "P": "4 Mg (3 at 2.56 and 1 at 2.64 Å) and 3 Ce at 3.05 Å"}, "lowest_mixture_of_other_formulas": [{"formula": "Mg3P2", "space_group": "Ia-3", "share_of_atoms": 0.5, "formation_energy_eV_per_atom": -0.824, "structure_is_from": "the Materials Project"}, {"formula": "CeP", "space_group": "Fm-3m", "share_of_atoms": 0.4, "formation_energy_eV_per_atom": -1.767, "structure_is_from": "the Materials Project"}, {"formula": "Mg", "share_of_atoms": 0.1}], "energy_above_that_mixture_meV_per_atom": 4}, "notes_on_the_results": {"notes": ["Through its 6 P, Ce shares edges with 6 Ce and 6 Mg, and corners with 12 Mg. Through its 4 P, Mg shares edges with 3 Ce and 3 Mg, and corners with 6 Ce and 6 Mg (Mg–P–Mg 112°).", "The relaxed crystal is itself among the listed phases, one from Alexandria.", "The magnetic order is undecided, since the states that were compared may fill their orbitals differently."]}, "run_times": {"relaxation_and_ground_state": ["The learned potential PET-MAD, first guess at the structure, which DFT may not use (5 atoms): 8 s on 4 vCPUs (AMD EPYC).", "r²SCAN single point, 5 runs (spin-polarised): from 17 s (5 atoms, 144 k-points) to 79 s (5 atoms, 972 k-points) on 4 vCPUs (Intel Xeon), summing to 3.5 min.", "r²SCAN single point, 5 runs (spin-polarised): from 38 s (10 atoms, 288 k-points, light settings) to 84 s (20 atoms, 144 k-points, light settings) on 16 vCPUs (Intel Xeon), summing to 5.4 min.", "r²SCAN relaxation, 2 runs (spin-polarised): 27 s (5 atoms, 450 k-points, 5 steps) and 84 s (10 atoms, 168 k-points, 4 steps) on 16 vCPUs (Intel Xeon).", "r²SCAN single point (5 atoms, 450 k-points, light settings): 8 s on 4 vCPUs (Intel Xeon).", "r²SCAN single point with band energies (10 atoms, 400 k-points, bands at 294 k-points, spin-polarised): 97 s on 16 vCPUs (Intel Xeon).", "Together these used 2.6 vCPU-hours."]}}